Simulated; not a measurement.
{"formula": "Sc4Mg3Co", "space_group": "P4/mmm", "property": "optical response and colour of a metal", "method": {"name": "r²SCAN", "program": "dft", "known_error": "In our tests on 21 metals, its reflectance near 633 nm missed the measured one by 4 percentage points in the median, but by 19 to 28 in copper, TiN and AuAl₂, and in an earlier test by 38 in VN."}, "notes": ["The spectrum is that of independent particles, without local fields or spin–orbit coupling. The free electrons' damping isn't calculated, but taken as 0.1 eV. The transitions between bands are smeared by 0.1 eV, and their lifetimes, which would smooth peaks and dips, are left out.", "A reflectance is a flat surface's at normal incidence, and the colour is that of its mirror reflection in daylight. They and ε are means over polarisations. The film is free-standing and has that mean ε, and the sunlight is AM1.5G. The sphere is far smaller than the wavelength, and a value for a range is a mean over photon energy.", "These are the figures of the magnetic order that is given, and can change much with that order. The plasma energy and colour can be far off if the moments are false.", "The lowest plasmon is taken as the first energy at which ε₁ rises through zero with an ε₂ under 2, or under 5 if that zero is sharp. The strongest peak of energy loss can lie far higher. Over 8 eV ε₁ often grazes zero, so the plasmon can be many eV wide, and another zero could have counted. Its energy hasn't been tested against measurement.", "The remaining notes are on the crystal's structure and ground state.", "r²SCAN puts the magnetic metals Cr, Fe and Co too low in energy beside many of their compounds, so one that has been made can seem unstable, most of all where that element is among its competing phases.", "r²SCAN can give a metal moments that are too large, or that the real one lacks, and can choose the wrong order."], "caution": "The crystal's structure or ground state is in some doubt; see the notes after the results.", "values": {"unscreened_plasma_energy_of_free_electrons_eV": 3.56, "least_unscreened_plasma_energy_over_polarisations_eV": 2.06, "polarisation_of_plasmon_and_onset": "across c", "lowest_plasmon_eV": 12.49, "interband_onset_eV": null, "reflectance_percent": {"450 nm": 51, "550 nm": 50, "633 nm": 53, "650 nm": 54}, "permittivity_at_633_nm": {"ε1": -3.5, "ε2": 14}, "interband_ε2": {"0.5 eV": 50, "0.75 eV": 42, "1 eV": 32, "1.25 eV": 25, "1.5 eV": 18, "2 eV": 14, "3 eV": 9.6, "5 eV": 7.1}, "plasmonic_quality_−ε1/ε2_at_633_nm": 0.25, "colour_CIELAB": {"L*": 77, "a*": 1, "b*": 0, "C*": 1}, "sunlight_absorbed_by_an_opaque_piece_percent": 42, "daylight_through_a_10_nm_film_percent": 32, "width_of_hyperbolic_range_eV": 0.0, "absorption_of_a_small_sphere_in_water_um2_per_um3": {"400 to 700 nm": 22, "700 to 1350 nm": 6.7}, "mean_interband_ε2_from_800_to_2500_nm": 32}, "structure": {"cell": {"a": 3.215, "c": 16.656}, "sites": [["Sc", "2g", 0, 0, 0.1361], ["Sc", "2g", 0, 0, 0.4098], ["Mg", "1c", 0.5, 0.5, 0], ["Mg", "2h", 0.5, 0.5, 0.2699], ["Co", "1d", 0.5, 0.5, 0.5]], "relaxed_in": "r²SCAN", "starting_structure": "a calculated one from the Alexandria database"}, "ground_state": {"method": "r²SCAN", "program": "dft", "energy_above_hull_meV_per_atom": 13, "magnetic_order": "ferromagnetic", "kind_of_order_is_decided_in_this_method": false}, "notes_on_the_results": {"notes": ["The free electrons' plasma energy is 3.56 eV (4.1 across c and 2.1 along c). The plasmon is given for light polarised across c, where the crystal conducts best. That polarisation's ε₁ first rises through zero at 2.13 eV, but with an ε₂ of 13 that is too damped to count as a plasmon. The lowest zero that is sharp, or has little loss, is the plasmon at 12.49 eV.", "Up to 8 eV, the mean ε₂ of the transitions between bands has a local peak of 7.9 at 4.6 eV. For light polarised across c, the ε₂ of the transitions between bands is already over 1 at 0.3 eV, the lowest energy that is looked at, so no onset is given. A clear window, in which it stays under 1 just above the plasmon, is looked for only where the plasmon lies under 5 eV.", "At 633 nm, depending on the polarisation, it reflects 50% across c and 60% along c, a contrast of 10 points.", "Between 0.5 and 5 eV, a small sphere of it in water absorbs with its most prominent peak at 4.08 eV, where its cross-section for each volume is 66 μm² per μm³ and ε is −1.8 + 5.9i for the polarisation that absorbs most. The sphere's plasmon needs ε₁ near −3.5 and a small ε₂.", "From 0.3 eV, the lowest energy that is looked at, to 0.74 eV, ε₁ is negative for one polarisation and positive for another, and that is the widest of several such stretches. But to count as hyperbolic it has to be larger in size than ε₂ in both, and no such range is 0.05 eV wide. Within that stretch it comes nearest at 0.60 eV, where ε is −32 + 37i across c and 11 + 71i along c.", "The remaining notes are on the crystal's structure and ground state.", "The magnetic order is undecided, since the lowest states are too close to rank with confidence."]}, "run_times": {"this_property": ["r²SCAN single point with independent-particle optics (8 atoms, 968 k-points, 75 empty bands, k·p interpolation between the k-points, spin-polarised): 13 min on 16 vCPUs (AMD EPYC)."]}}